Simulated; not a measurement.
{"formula": "Sr11In3Ga4", "space_group": "Fm-3m", "property": "surface energy and work function", "of": {"face": "(1 0 0)", "terminations": ["4 Sr, with 4 Sr at 0.62 Å and 4 Ga at 1.06 Å beneath it as cut", "Sr6In4, with 4 Sr at 2.31 Å beneath it as cut"]}, "method": {"name": "r²SCAN on a slab", "program": "dft", "known_error": "In our r²SCAN tests on four faces of Fe and Ni, work functions were 0.25 to 1.0 eV too low, and Fe's mean surface energy matched measurement; other magnets' are untested."}, "notes": ["The slab was started in the crystal's magnetic order, and no other was tried at the face.", "The surface stress is rough: in our test on one face of a metal, it went from 0.8 to 1.9 N/m with the mesh and the thickness.", "The cut breaks 15.9 Sr–Sr (4.01 to 4.18 Å), 8.6 Sr–In (3.52 to 3.80 Å) and 2.7 Sr–Ga (3.43 Å) bonds per nm², for the two new faces together.", "The slab's two sides differ, so its energy and stress are their means, and any pair of numbers is in the order of the terminations.", "The slab is bare and stoichiometric. A learned potential (PET-OMat) chose its cut and starting positions, from which r²SCAN relaxed it, with its middle held. A reconstruction may have been missed, and no other thickness was tried."], "caution": "The crystal's structure or ground state is in some doubt; see the notes after the results.", "values": {"mean_surface_energy_J_per_m2": 0.53, "work_function_eV": [2.41, 2.96], "mean_tensile_surface_stress_averaged_over_directions_N_per_m": 0.5, "outer_atoms_move_out_from_slab_middle_A": [{"Sr": -0.06}, {"Sr": {"least": -0.09, "greatest": 0.32}, "In": -0.11}]}, "structure": {"cell": {"a": 17.367}, "sites": [["Sr", "4a", 0, 0, 0], ["Sr", "4b", 0.5, 0.5, 0.5], ["Sr", "32f", 0.3667, 0.3667, 0.3667], ["Sr", "48h", 0, 0.1693, 0.1693], ["In", "24e", 0.2809, 0, 0], ["Ga", "32f", 0.1947, 0.1947, 0.1947]], "relaxed_in": "r²SCAN", "starting_structure": "a calculated one from the Materials Project", "slab": {"atoms": 72, "thickness_A": 17.4, "surface_cell": {"a": 12.29, "b": 12.29, "gamma": 90.0}}}, "ground_state": {"method": "r²SCAN", "program": "dft", "energy_above_hull_meV_per_atom": 5, "magnetic_order": "antiferromagnetic"}, "notes_on_the_results": {"notes": ["The remaining notes are on the crystal's structure and ground state.", "DFT often gives a metal weak moments that the real one lacks, so this one's may not be real."]}, "run_times": {"this_property": ["The learned potential PET-OMat, first guess at the structure, which DFT may not use (72 atoms): 8 s on 4 vCPUs (AMD EPYC).", "The learned potential PET-OMat, screening and relaxations of candidate slabs, 2 runs (at most 96 atoms): 58 s (2 faces) and 2.0 min (1 face) on 16 vCPUs.", "r²SCAN relaxation in a fixed cell, 3 runs (72 atoms, 9 k-points, spin-polarised, cell with vacuum): from 4.8 min (4 steps) to 13 min (6 steps) on 16 vCPUs (AMD EPYC), summing to 30 min.", "r²SCAN single point, 4 runs (72 atoms, spin-polarised): from 5.2 min (100 k-points) to 17 min (20 k-points, cell with vacuum) on 16 vCPUs (AMD EPYC), summing to 47 min.", "Together these used 21 vCPU-hours.", "These runs were for 2 cuts of its faces together."]}}